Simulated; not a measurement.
{"formula": "Hf3CrAl3Ge2", "space_group": "P-62m", "property": "Bader charges", "method": {"name": "r²SCAN, with Bader's analysis of the density", "program": "our DFT code", "known_error": "In our tests on over 100 crystals, our DFT code's and VASP's mean charges of an element differed by 0.01 e in the median, and by about 0.3 e at most, in perchlorates, where our DFT code's match a calculation with all the electrons."}, "notes": ["A Bader charge is not an oxidation state: in a salt it's usually smaller, and in an alloy it also counts how the atoms share the space.", "Our own script averages the atoms' charges, and gives any maximum of the density on a bond between two like atoms of a non-metal or metalloid to those atoms.", "Electrons between the atoms, as in an electride, count as an atom's unless the density has a maximum there.", "The values leave out spin–orbit coupling.", "The remaining notes are on the crystal's structure and ground state.", "r²SCAN puts the magnetic metals Cr, Fe and Co too low in energy beside many of their compounds, so one that has been made can seem unstable, most of all where that element is among its competing phases.", "r²SCAN can give a metal moments that are too large, or that the real one lacks, and can choose the wrong order."], "values": {"mean_charges_e": {"Hf": 1.31, "Cr": -1.94, "Al": 0.9, "Ge": -2.34}, "mean_basin_volumes_Å3": {"Hf": 15.6, "Cr": 21.7, "Al": 11.0, "Ge": 25.4}}, "structure": {"cell": {"a": 6.605, "c": 4.033}, "sites": [["Hf", "3f", 0.42, 0, 0], ["Cr", "1a", 0, 0, 0], ["Al", "3g", 0.7648, 0, 0.5], ["Ge", "2d", "1/3", "2/3", 0.5]], "relaxed_in": "r²SCAN", "starting_structure": "a calculated one from the Alexandria database"}, "ground_state": {"method": "r²SCAN", "program": "our DFT code", "energy_above_hull_meV_per_atom": 103, "magnetic_order": "antiferromagnetic"}, "run_times": {"this_property": ["Our DFT code, r²SCAN single point with Bader charges (18 atoms, 384 k-points, spin-polarised): 75 s on 16 vCPUs (AMD EPYC)."]}}